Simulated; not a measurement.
{"material": "Si₀.₉₀₆₂₅Sn₀.₀₉₃₇₅/Si₀.₂₁₈₇₅Ge₀.₇₈₁₂₅ on Si(001)", "family": "junctions of silicon, germanium and tin", "design": {"substrate": "Si", "face": "001", "first": "Si0.90625Sn0.09375", "second": "Si0.21875Ge0.78125"}, "junction": "Si₀.₉₀₆₂₅Sn₀.₀₉₃₇₅/Si₀.₂₁₈₇₅Ge₀.₇₈₁₂₅ on Si(001)", "substrate": "Si", "face": "001", "method": "VASP. Each layer is strained to the substrate's lattice and relaxed in r²SCAN+rVV10. Its band edges are HSE06's, plus the shift that spin–orbit coupling gives the valence edge in r²SCAN. A superlattice of the two, relaxed in r²SCAN, lines them up. An alloy's conduction edge is the centre of its lowest unfolded valley. Its valence edge comes from the centre of its cell's three top levels, split again by the standard three-band formula, with its parents' calculated splitting under this strain and the cell's own strength of spin–orbit coupling.", "check_against_measurements": {"summary": "Against 19 measured junctions on (001), the barrier for holes missed by 0.10 eV on average, which passed narrowly. Most were measured by only one laboratory each, 17 have pure silicon as one side, and only three differ in tin, by up to 10%. The four barriers for electrons all join silicon to alloys with at most 35% germanium, so those in germanium-rich or tin alloys are unchecked, as are junctions of germanium with its tin alloys, the (110) face and the gaps.", "properties": {"barrier for holes": {"bar": "met", "least_change_taken_as_resolved": "0.2 eV"}, "barrier for electrons": {"bar": "missed, with only four measured junctions against the six needed, though those were 0.05 eV off on average", "least_change_taken_as_resolved": "0.2 eV"}}}, "limits": "The atoms are at rest and the interfaces abrupt. Each layer is taken as coherent and uniform, whether or not it could be grown so. This method's gaps are mostly too small, by up to about 0.3 eV in cubic III–V compounds, 0.5 in cubic II–VI ones and 0.9 in ZnO, so it can close a narrow gap that is really open. Against the centre of the top levels in cells of 256 atoms, in r²SCAN without spin–orbit coupling, an alloy's valence edge was mostly within 0.04 eV, but up to 0.12 too low in alloys of very unlike anions, whose highest, partly localised level lay up to 0.18 above it. The small cell also mixes the valleys, so the conduction edge can lie 0.3 eV above the cell's lowest level, and is then uncertain by about 0.1.", "definition": "A barrier is the step in energy that a carrier meets in passing from the first layer into the second, as the mean of the superlattice's two interfaces. For electrons it is the second layer's conduction edge less the first's, and for holes the first layer's valence edge less the second's.", "barriers_eV": {"HSE06": {"electrons": 0.322, "holes": -0.403}, "HSE06 with spin–orbit coupling": {"electrons": 0.322, "holes": -0.425}}, "alignment_as_calculated": "of type II, with electrons in the first layer and holes in the second, whose edges lie 0.27 eV apart", "first_layer": {"material": "Si0.90625Sn0.09375", "cell": "one special quasirandom structure of 32 atoms", "unstrained_a_by_Vegards_law_A": 5.535, "mean_strain_in_plane_percent": -1.86, "strain_along_growth_axis_percent": 1.33, "mean_tensile_stress_in_plane_GPa": -3.2, "mean_bond_lengths_A": {"Si–Si": 2.35, "Si–Sn": 2.509, "Sn–Sn": 2.676}, "band_gap_eV": {"HSE06": 0.752, "HSE06 with spin–orbit coupling": 0.693}, "HSE06_valleys_above_conduction_edge_eV": {"Δ": [0.0, 0.0, 0.21], "X": [0.1, 0.11, 0.27], "L": [0.98, 1.01, 1.0, 1.01], "Γ": [2.0]}, "splitting_of_top_two_valence_bands_from_its_parents_under_this_strain_eV": 0.089, "small_cells_own_highest_level_above_the_valence_edge_eV": 0.079, "structure_before_relaxing": {"cell_A": [[7.682, 0.0, 0.0], [0.0, 7.682, 0.0], [0.0, 0.0, 11.267]], "symbols": ["Si", "Si", "Si", "Si", "Si", "Si", "Si", "Si", "Si", "Si", "Si", "Si", "Si", "Si", "Si", "Si", "Si", "Si", "Si", "Si", "Si", "Si", "Sn", "Si", "Si", "Si", "Si", "Si", "Si", "Sn", "Si", "Sn"], "positions_A": [[0.0, 0.0, 0.704], [1.92, 0.0, 2.113], [1.92, 1.92, 3.521], [0.0, 1.92, 4.929], [0.0, 0.0, 6.338], [1.92, 0.0, 7.746], [1.92, 1.92, 9.155], [0.0, 1.92, 10.563], [0.0, 3.841, 0.704], [1.92, 3.841, 2.113], [1.92, 5.762, 3.521], [0.0, 5.762, 4.929], [0.0, 3.841, 6.338], [1.92, 3.841, 7.746], [1.92, 5.762, 9.155], [0.0, 5.762, 10.563], [3.841, 0.0, 0.704], [5.762, 0.0, 2.113], [5.762, 1.92, 3.521], [3.841, 1.92, 4.929], [3.841, 0.0, 6.338], [5.762, 0.0, 7.746], [5.762, 1.92, 9.155], [3.841, 1.92, 10.563], [3.841, 3.841, 0.704], [5.762, 3.841, 2.113], [5.762, 5.762, 3.521], [3.841, 5.762, 4.929], [3.841, 3.841, 6.338], [5.762, 3.841, 7.746], [5.762, 5.762, 9.155], [3.841, 5.762, 10.563]]}, "structure_after_relaxing": {"cell_A": [[7.682, 0.0, 0.0], [0.0, 7.682, 0.0], [0.0, 0.0, 11.217]], "symbols": ["Si", "Si", "Si", "Si", "Si", "Si", "Si", "Si", "Si", "Si", "Si", "Si", "Si", "Si", "Si", "Si", "Si", "Si", "Si", "Si", "Si", "Si", "Sn", "Si", "Si", "Si", "Si", "Si", "Si", "Sn", "Si", "Sn"], "positions_A": [[0.041, -0.013, 0.749], [1.9, -0.006, 2.157], [1.902, 1.899, 3.499], [0.021, 1.895, 4.871], [0.025, 0.003, 6.257], [1.903, 0.017, 7.688], [1.913, 1.918, 9.124], [0.132, 1.914, 10.645], [0.021, 3.867, 0.728], [1.899, 3.847, 2.162], [1.917, 5.78, 3.488], [0.034, 5.777, 4.86], [0.136, 3.828, 6.154], [1.898, 3.816, 7.678], [1.813, 5.757, 9.001], [0.036, 5.786, 10.529], [3.807, 0.085, 0.857], [5.784, 0.016, 2.134], [5.78, 1.919, 3.529], [3.82, 1.895, 4.874], [3.82, -0.02, 6.283], [5.783, -0.07, 7.583], [5.747, 1.817, 9.237], [3.691, 1.91, 10.662], [3.82, 3.76, 0.836], [5.782, 3.823, 2.133], [5.762, 5.76, 3.507], [3.803, 5.776, 4.858], [3.7, 3.847, 6.181], [5.775, 3.918, 7.581], [5.892, 5.884, 9.099], [3.829, 5.778, 10.526]]}}, "second_layer": {"material": "Si0.21875Ge0.78125", "cell": "one special quasirandom structure of 32 atoms", "unstrained_a_by_Vegards_law_A": 5.602, "mean_strain_in_plane_percent": -3.03, "strain_along_growth_axis_percent": 2.09, "mean_tensile_stress_in_plane_GPa": -5.0, "mean_bond_lengths_A": {"Ge–Ge": 2.412, "Si–Ge": 2.372, "Si–Si": 2.34}, "band_gap_eV": {"HSE06": 0.671, "HSE06 with spin–orbit coupling": 0.59}, "HSE06_valleys_above_conduction_edge_eV": {"Δ": [0.0, 0.0, 0.47], "X": [0.17, 0.16, 0.57], "L": [0.35, 0.33, 0.34, 0.32], "Γ": [1.16]}, "splitting_of_top_two_valence_bands_from_its_parents_under_this_strain_eV": 0.13, "small_cells_own_highest_level_above_the_valence_edge_eV": 0.003, "structure_before_relaxing": {"cell_A": [[7.682, 0.0, 0.0], [0.0, 7.682, 0.0], [0.0, 0.0, 11.533]], "symbols": ["Ge", "Si", "Ge", "Si", "Ge", "Si", "Ge", "Si", "Ge", "Ge", "Si", "Ge", "Ge", "Ge", "Ge", "Ge", "Si", "Si", "Ge", "Ge", "Ge", "Ge", "Ge", "Ge", "Ge", "Ge", "Ge", "Ge", "Ge", "Ge", "Ge", "Ge"], "positions_A": [[0.0, 0.0, 0.721], [1.92, 0.0, 2.162], [1.92, 1.92, 3.604], [0.0, 1.92, 5.046], [0.0, 0.0, 6.487], [1.92, 0.0, 7.929], [1.92, 1.92, 9.371], [0.0, 1.92, 10.812], [0.0, 3.841, 0.721], [1.92, 3.841, 2.162], [1.92, 5.762, 3.604], [0.0, 5.762, 5.046], [0.0, 3.841, 6.487], [1.92, 3.841, 7.929], [1.92, 5.762, 9.371], [0.0, 5.762, 10.812], [3.841, 0.0, 0.721], [5.762, 0.0, 2.162], [5.762, 1.92, 3.604], [3.841, 1.92, 5.046], [3.841, 0.0, 6.487], [5.762, 0.0, 7.929], [5.762, 1.92, 9.371], [3.841, 1.92, 10.812], [3.841, 3.841, 0.721], [5.762, 3.841, 2.162], [5.762, 5.762, 3.604], [3.841, 5.762, 5.046], [3.841, 3.841, 6.487], [5.762, 3.841, 7.929], [5.762, 5.762, 9.371], [3.841, 5.762, 10.812]]}, "structure_after_relaxing": {"cell_A": [[7.682, 0.0, 0.0], [0.0, 7.682, 0.0], [0.0, 0.0, 11.438]], "symbols": ["Ge", "Si", "Ge", "Si", "Ge", "Si", "Ge", "Si", "Ge", "Ge", "Si", "Ge", "Ge", "Ge", "Ge", "Ge", "Si", "Si", "Ge", "Ge", "Ge", "Ge", "Ge", "Ge", "Ge", "Ge", "Ge", "Ge", "Ge", "Ge", "Ge", "Ge"], "positions_A": [[0.005, 0.022, 0.743], [1.936, -0.017, 2.145], [1.898, 1.888, 3.571], [0.004, 1.904, 4.993], [0.029, 0.023, 6.429], [1.912, 0.008, 7.863], [1.898, 1.886, 9.303], [0.01, 1.905, 10.734], [0.011, 3.815, 0.692], [1.913, 3.858, 2.17], [1.919, 5.792, 3.542], [0.029, 5.779, 4.969], [0.003, 3.82, 6.392], [1.915, 3.835, 7.868], [1.921, 5.797, 9.277], [0.005, 5.773, 10.73], [3.836, 0.002, 0.77], [5.745, 0.009, 2.122], [5.786, 1.884, 3.574], [3.839, 1.909, 4.998], [3.811, -0.0, 6.456], [5.769, 0.004, 7.859], [5.784, 1.913, 9.33], [3.831, 1.882, 10.757], [3.832, 3.84, 0.72], [5.77, 3.832, 2.144], [5.762, 5.797, 3.544], [3.811, 5.775, 4.974], [3.838, 3.843, 6.422], [5.766, 3.836, 7.864], [5.761, 5.769, 9.301], [3.836, 5.801, 10.754]]}}, "superlattice_before_relaxing": {"cell_A": [[7.682, 0.0, 0.0], [0.0, 7.682, 0.0], [0.0, 0.0, 33.983]], "symbols": ["Si", "Si", "Si", "Si", "Si", "Si", "Si", "Si", "Si", "Si", "Si", "Si", "Si", "Si", "Si", "Si", "Si", "Si", "Si", "Si", "Si", "Si", "Sn", "Si", "Si", "Si", "Si", "Si", "Si", "Sn", "Si", "Sn", "Si", "Si", "Si", "Si", "Si", "Si", "Si", "Si", "Si", "Si", "Si", "Si", "Si", "Si", "Si", "Si", "Ge", "Si", "Ge", "Si", "Ge", "Si", "Ge", "Si", "Ge", "Ge", "Si", "Ge", "Ge", "Ge", "Ge", "Ge", "Si", "Si", "Ge", "Ge", "Ge", "Ge", "Ge", "Ge", "Ge", "Ge", "Ge", "Ge", "Ge", "Ge", "Ge", "Ge", "Ge", "Si", "Ge", "Si", "Ge", "Ge", "Si", "Ge", "Si", "Si", "Ge", "Ge", "Ge", "Ge", "Ge", "Ge"], "positions_A": [[0.041, 7.669, 0.749], [1.9, 7.676, 2.157], [1.902, 1.899, 3.499], [0.021, 1.895, 4.871], [0.025, 0.003, 6.257], [1.903, 0.017, 7.688], [1.913, 1.918, 9.124], [0.132, 1.914, 10.645], [0.021, 3.867, 0.728], [1.899, 3.847, 2.162], [1.917, 5.78, 3.488], [0.034, 5.777, 4.86], [0.136, 3.828, 6.154], [1.898, 3.816, 7.678], [1.813, 5.757, 9.001], [0.036, 5.786, 10.529], [3.807, 0.085, 0.857], [5.784, 0.016, 2.134], [5.78, 1.919, 3.529], [3.82, 1.895, 4.874], [3.82, 7.662, 6.283], [5.783, 7.612, 7.583], [5.747, 1.817, 9.237], [3.691, 1.91, 10.662], [3.82, 3.76, 0.836], [5.782, 3.823, 2.133], [5.762, 5.76, 3.507], [3.803, 5.776, 4.858], [3.7, 3.847, 6.181], [5.775, 3.918, 7.581], [5.892, 5.884, 9.099], [3.829, 5.778, 10.526], [0.041, 7.669, 11.966], [1.9, 7.676, 13.374], [1.902, 1.899, 14.716], [0.021, 1.895, 16.088], [0.021, 3.867, 11.946], [1.899, 3.847, 13.379], [1.917, 5.78, 14.705], [0.034, 5.777, 16.077], [3.807, 0.085, 12.074], [5.784, 0.016, 13.351], [5.78, 1.919, 14.746], [3.82, 1.895, 16.091], [3.82, 3.76, 12.054], [5.782, 3.823, 13.351], [5.762, 5.76, 14.724], [3.803, 5.776, 16.075], [0.005, 0.022, 17.568], [1.936, 7.665, 18.971], [1.898, 1.888, 20.397], [0.004, 1.904, 21.819], [0.029, 0.023, 23.254], [1.912, 0.008, 24.689], [1.898, 1.886, 26.129], [0.01, 1.905, 27.56], [0.011, 3.815, 17.517], [1.913, 3.858, 18.995], [1.919, 5.792, 20.368], [0.029, 5.779, 21.795], [0.003, 3.82, 23.217], [1.915, 3.835, 24.694], [1.921, 5.797, 26.103], [0.005, 5.773, 27.556], [3.836, 0.002, 17.596], [5.745, 0.009, 18.947], [5.786, 1.884, 20.4], [3.839, 1.909, 21.824], [3.811, 7.682, 23.282], [5.769, 0.004, 24.685], [5.784, 1.913, 26.156], [3.831, 1.882, 27.583], [3.832, 3.84, 17.546], [5.77, 3.832, 18.97], [5.762, 5.797, 20.37], [3.811, 5.775, 21.8], [3.838, 3.843, 23.247], [5.766, 3.836, 24.69], [5.761, 5.769, 26.127], [3.836, 5.801, 27.579], [0.005, 0.022, 29.007], [1.936, 7.665, 30.409], [1.898, 1.888, 31.835], [0.004, 1.904, 33.257], [0.011, 3.815, 28.956], [1.913, 3.858, 30.434], [1.919, 5.792, 31.806], [0.029, 5.779, 33.233], [3.836, 0.002, 29.034], [5.745, 0.009, 30.386], [5.786, 1.884, 31.838], [3.839, 1.909, 33.262], [3.832, 3.84, 28.984], [5.77, 3.832, 30.408], [5.762, 5.797, 31.808], [3.811, 5.775, 33.238]]}, "superlattice_after_relaxing": {"cell_A": [[7.682, 0.0, 0.0], [0.0, 7.682, 0.0], [0.0, 0.0, 33.983]], "symbols": ["Si", "Si", "Si", "Si", "Si", "Si", "Si", "Si", "Si", "Si", "Si", "Si", "Si", "Si", "Si", "Si", "Si", "Si", "Si", "Si", "Si", "Si", "Sn", "Si", "Si", "Si", "Si", "Si", "Si", "Sn", "Si", "Sn", "Si", "Si", "Si", "Si", "Si", "Si", "Si", "Si", "Si", "Si", "Si", "Si", "Si", "Si", "Si", "Si", "Ge", "Si", "Ge", "Si", "Ge", "Si", "Ge", "Si", "Ge", "Ge", "Si", "Ge", "Ge", "Ge", "Ge", "Ge", "Si", "Si", "Ge", "Ge", "Ge", "Ge", "Ge", "Ge", "Ge", "Ge", "Ge", "Ge", "Ge", "Ge", "Ge", "Ge", "Ge", "Si", "Ge", "Si", "Ge", "Ge", "Si", "Ge", "Si", "Si", "Ge", "Ge", "Ge", "Ge", "Ge", "Ge"], "positions_A": [[-0.017, 7.702, 0.739], [1.923, 7.687, 2.055], [1.937, 1.886, 3.447], [0.027, 1.89, 4.805], [0.031, 0.01, 6.226], [1.9, 0.02, 7.675], [1.912, 1.919, 9.115], [0.141, 1.916, 10.649], [-0.003, 3.815, 0.73], [1.92, 3.828, 2.1], [1.915, 5.786, 3.414], [0.054, 5.777, 4.835], [0.144, 3.816, 6.117], [1.894, 3.812, 7.662], [1.81, 5.756, 8.987], [0.041, 5.788, 10.527], [3.859, -0.013, 0.746], [5.76, -0.013, 2.135], [5.748, 1.918, 3.494], [3.817, 1.892, 4.869], [3.817, 7.656, 6.27], [5.789, 7.613, 7.566], [5.747, 1.816, 9.236], [3.682, 1.908, 10.663], [3.845, 3.847, 0.751], [5.763, 3.844, 2.121], [5.767, 5.753, 3.519], [3.786, 5.776, 4.829], [3.694, 3.851, 6.165], [5.782, 3.917, 7.56], [5.897, 5.885, 9.09], [3.826, 5.783, 10.521], [0.058, 7.668, 11.974], [1.895, 7.673, 13.434], [1.893, 1.926, 14.761], [-0.002, 1.917, 16.129], [0.027, 3.872, 11.952], [1.902, 3.859, 13.4], [1.923, 5.763, 14.781], [-0.022, 5.771, 16.085], [3.786, 0.087, 12.087], [5.786, 0.026, 13.327], [5.79, 1.913, 14.741], [3.843, 1.893, 16.092], [3.815, 3.762, 12.054], [5.78, 3.822, 13.347], [5.756, 5.776, 14.693], [3.861, 5.794, 16.112], [-0.003, -0.011, 17.53], [1.946, 7.66, 18.921], [1.897, 1.891, 20.351], [0.008, 1.904, 21.796], [0.032, 0.025, 23.245], [1.909, 0.01, 24.696], [1.895, 1.884, 26.148], [0.012, 1.901, 27.591], [-0.011, 3.857, 17.492], [1.922, 3.871, 18.943], [1.932, 5.795, 20.339], [0.032, 5.782, 21.77], [0.005, 3.821, 23.207], [1.913, 3.833, 24.702], [1.919, 5.799, 26.118], [0.007, 5.774, 27.587], [3.843, 0.009, 17.516], [5.735, 0.007, 18.912], [5.785, 1.88, 20.376], [3.833, 1.909, 21.804], [3.807, 7.688, 23.283], [5.77, 0.006, 24.691], [5.785, 1.911, 26.178], [3.828, 1.878, 27.614], [3.851, 3.837, 17.479], [5.759, 3.838, 18.955], [5.748, 5.805, 20.355], [3.806, 5.778, 21.799], [3.836, 3.839, 23.245], [5.768, 3.835, 24.696], [5.761, 5.769, 26.146], [3.832, 5.802, 27.609], [0.006, 0.022, 29.053], [1.936, 7.664, 30.473], [1.899, 1.884, 31.916], [-0.013, 1.907, 33.336], [0.018, 3.812, 28.992], [1.911, 3.854, 30.497], [1.915, 5.789, 31.879], [0.018, 5.768, 33.318], [3.833, -0.001, 29.08], [5.744, 0.006, 30.44], [5.784, 1.893, 31.886], [3.855, 1.915, 33.347], [3.824, 3.839, 29.023], [5.771, 3.829, 30.439], [5.767, 5.783, 31.856], [3.824, 5.761, 33.305]]}, "run_times": ["r²SCAN+rVV10 relaxation of a strained layer in VASP, 2 runs (32 atoms): 1,055 to 1,744 s each on 16 vCPUs (AMD EPYC, Intel Xeon).", "r²SCAN and HSE06 levels of a strained layer in VASP, 2 runs (32 atoms): 499 to 2,555 s each on 16 vCPUs (AMD EPYC).", "r²SCAN levels of a strained layer, without and with spin–orbit coupling, in VASP, 2 runs (32 atoms): 323 to 605 s each on 16 vCPUs (AMD EPYC).", "r²SCAN relaxation of the superlattice in VASP (96 atoms): 626 s on 60 vCPUs (AMD EPYC)."]}